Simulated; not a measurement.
{"fragment": "O", "formula": "O", "covered_by": "Cl*, 6 in the cell, or 5.6 a nm²", "face": "Rh(211)", "about": "Part of a network of reactions for the thermal atomic layer deposition of Rh on itself. The slab was cut from the crystal at rev-vdW-DF2's lattice (a = 3.811 Å), and is 8.4 Å thick, with its lowest 50% of atoms held. It has (111) terraces three atoms wide, between (100) steps. In rev-vdW-DF2's tests of this slab with Cl, CO and an adatom, a finer k-mesh than the energies' moved an energy of adsorption by up to 0.02 eV (1.3%), a wider cell (where the site was the same) by 0.006 eV (0.4%), and more held layers by 0.03 eV (1.7%), where the percentages are of those energies' mean size. The clean slab has no moment in rev-vdW-DF2, but r²SCAN+rVV10 has a magnetic state that is 2 meV an atom lower, which isn't used.", "method": "Plane-wave PAW DFT in our DFT code. rev-vdW-DF2 made the structures and vibrations, from starts that learned potentials proposed, and r²SCAN+rVV10, optB88-vdW and RPBE are single points on those structures. optB88-vdW is close kin to rev-vdW-DF2, so their agreement shows little. RPBE has no dispersion, so it binds large fragments too weakly, to the slab and to each other. A star marks what is adsorbed. Energies are electronic, with no zero-point energy unless they say so. PET-MAD ran with D3 dispersion. The slab is Rh72, with its lowest 36 atoms held, in a cell of 1.07 nm² by 22.5 Å, with a dipole correction. Its k-mesh is 2×2 shifted for structures and 3×3 for energies, which are extrapolated from a Gaussian smearing of 0.2 eV. Each energy had a search for lower electronic states. rev-vdW-DF2's also tested for a magnet, and the other methods have spin only where it found one. In a bond or a structure the slab's atoms are marked (s) and the layer's (l), and z is from the slab's highest atom under the layer alone. Atoms count as bonded within 1.22 times the sum of their covalent radii plus 0.1 Å, and hollows of different stacking aren't told apart. Wavenumbers are with the slab held still, so by the reduced mass the stretch of a bond to one of its atoms is too low, by up to about half where that atom is much the lighter. The layer is held still too, so the stretch of a heavy atom's bond to one of its light atoms can be several times too low. The layer's copies are spectators, and whatever the equation names is added to them. Every structure has that same count, which stay whole on the slab but are arranged anew, and its energy is taken against the layer alone, as its own search arranged it, which needn't be the lowest way. What is added can squeeze the spectators into the rest of a small cell, which can cost more than on a wide face at this coverage. Only a metal atom that is added, bare or in a complex, may bond to spectators, and not if one of its ligands is their like. Any other bond to one counts as another species, and so as another step. Whether such a layer would form, or last at a process's temperature, isn't tested here.", "the_layer_alone_in_rev-vdW-DF2": {"copies_by_their_bonds": {"Cl to 3 Rh": 3, "Cl to 2 Rh": 3}}, "known_errors": ["Against 9 binding energies of H, O and small molecules on Ru, Rh and Ir, derived from measurements, the mean absolute error was 0.33 eV (29% of the mean size) in rev-vdW-DF2, 0.49 (43%) in r²SCAN+rVV10, 0.33 (29%) in optB88-vdW and 0.29 (25%) in RPBE. In rev-vdW-DF2, all of them were too strong. RPBE's error is mostly that of NH₃ and two alkanes, which it binds too weakly or not at all. In rev-vdW-DF2, 7 differences between them of over 0.2 eV (0.61 on average) were 25% off, and 100% had the right sign. So rev-vdW-DF2 missed our pass mark (0.2 eV and 25%, with differences under 50% off and 85% right in sign). Trends between faces are barely tested. No measured case had a halogen, a precursor or a large ligand, or was on Mo or a compound.", "That check is of clean faces. Among spectators only two values were checked, water's binding among O on Ru and CO's barrier to burning among O on Rh (with 0.44 of a layer, against the measured 0.5), and the mean absolute error was 0.18 eV (20% of the mean size) in rev-vdW-DF2, 0.33 (37%) in r²SCAN+rVV10, 0.18 (21%) in optB88-vdW and 0.27 (30%) in RPBE. These are too few for a pass.", "A lower arrangement may exist. A fragment that is no step's reactant has seldom had such a start.", "Of 161 random states and tops on covered faces, a search twice as long from another seed found one lower by over 0.1 eV for 29 (18%), by 1.12 eV at most, and only a higher one for 25. It found one for 1 of the 2 that had none.", "In 14 random cases with no spin in the narrower cells, VASP's r²SCAN+rVV10 gave the saddles' heights over their two ends within 0.008 eV of this program's on average (1.0% of their mean size), and 0.04 eV at worst."], "search": "The learned potential PET-MAD relaxed 68 starts, and then 32 changes to the lowest. Some were set aside, as it bonded to a spectator (3 starts). Another learned potential relaxed the lowest again. DFT relaxed 5 of the proposed structures.", "reaction": "H2O(g) → O* + H2(g)", "its_energy_eV": {"covered": {"rev-vdW-DF2": 0.98, "r²SCAN+rVV10": 0.94, "optB88-vdW": 0.96, "RPBE": 1.59, "range": "0.65 eV, 58% of their mean size (0.04 eV without RPBE)", "signs": "agree"}, "clean": {"rev-vdW-DF2": 0.09, "r²SCAN+rVV10": 0.11, "optB88-vdW": 0.03, "RPBE": 0.37}}, "rise_from_the_clean_face_eV": {"rev-vdW-DF2": 0.88, "r²SCAN+rVV10": 0.83, "optB88-vdW": 0.93, "RPBE": 1.21, "range": "0.38 eV, 39% of their mean size (0.10 eV without RPBE)", "signs": "agree"}, "in_rev-vdW-DF2": {"bonded": "O to 3 Rh", "bonded_on_the_clean_face": "O to 2 Rh", "bonds_to_the_slab_Å": {"O1–Rh(s)": [1.94, 1.99, 2.03]}, "bader_charge_e": -0.73, "work_function_eV": {"the_layer_alone": 5.68, "with_it": 5.69}, "wavenumbers_cm-1": "294 367 475", "to_the_nearest_spectators_Å": ["O1–Cl(l) 3.54", "O1–Cl(l) 3.71", "O1–Cl(l) 4.16"], "structure_Å": "O1 0.00 0.00 0.94; Rh(s) -0.82 -0.85 -0.72; Rh(s) -0.43 1.71 0.02; Rh(s) 1.69 -0.02 -0.03; Cl(l) -0.87 3.35 1.67; Cl(l) -1.24 -3.50 0.98; Cl(l) 2.36 -3.42 1.23"}, "run_times": ["a search for a fragment's layers with the learned potential PET-MAD (90 atoms): 3,252 s on 16 vCPUs (AMD EPYC).", "anneals by molecular dynamics, and relaxations with a learned potential, and not DFT (78 atoms): 102 s on one shared H100.", "relaxations with a learned potential, and not DFT, 2 runs (78 to 79 atoms): 1 s each on one shared H100.", "rev-vdW-DF2 relaxation of a slab in our DFT code, 9 runs (78 to 79 atoms): 55 to 183 s each on 16 vCPUs (AMD EPYC, Intel Xeon).", "rev-vdW-DF2 single point on a slab in our DFT code, with a search for lower electronic states, 4 runs (78 to 79 atoms): 28 to 529 s each on 16 vCPUs (AMD EPYC, Intel Xeon).", "a search for a fragment's poses with the learned potential PET-MAD (73 atoms): 37 s on 16 vCPUs (AMD EPYC).", "a search for a fragment's poses among spectators with the learned potential PET-MAD (79 atoms): 244 s on 16 vCPUs (Intel Xeon).", "r²SCAN+rVV10 single point on a slab in our DFT code, with a search for lower electronic states, 2 runs (78 to 79 atoms): 156 to 282 s each on 16 vCPUs (AMD EPYC, Intel Xeon).", "optB88-vdW single point on a slab in our DFT code, with a search for lower electronic states, 2 runs (78 to 79 atoms): 44 to 60 s each on 16 vCPUs (AMD EPYC).", "RPBE single point on a slab in our DFT code, with a search for lower electronic states, 2 runs (78 to 79 atoms): 46 to 51 s each on 16 vCPUs (AMD EPYC).", "rev-vdW-DF2 force constants of an adsorbate by finite differences in our DFT code (79 atoms): 104 s on 16 vCPUs (AMD EPYC)."]}